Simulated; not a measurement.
{"formula": "HfMoFe4", "space_group": "F-43m", "property": "Bader charges", "method": {"name": "r²SCAN, with Bader's analysis of the density", "program": "our DFT code", "known_error": "In our tests on over 100 crystals, our DFT code's and VASP's mean charges of an element differed by 0.01 e in the median, and by about 0.3 e at most, in perchlorates, where our DFT code's match a calculation with all the electrons."}, "notes": ["A Bader charge is not an oxidation state: in a salt it's usually smaller, and in an alloy it also counts how the atoms share the space.", "Our own script averages the atoms' charges, and gives any maximum of the density on a bond between two like atoms of a non-metal or metalloid to those atoms.", "Electrons between the atoms, as in an electride, count as an atom's unless the density has a maximum there.", "The values leave out spin–orbit coupling.", "The remaining notes are on the crystal's structure and ground state.", "r²SCAN puts the magnetic metals Cr, Fe and Co too low in energy beside many of their compounds, so one that has been made can seem unstable, most of all where that element is among its competing phases.", "r²SCAN can give a metal moments that are too large, or that the real one lacks, and can choose the wrong order."], "values": {"mean_charges_e": {"Hf": 1.49, "Mo": -0.05, "Fe": -0.36}, "mean_basin_volumes_Å3": {"Hf": 13.3, "Mo": 17.6, "Fe": 13.0}}, "structure": {"cell": {"a": 6.917}, "sites": [["Hf", "4a", 0, 0, 0], ["Mo", "4c", 0.25, 0.25, 0.25], ["Fe", "16e", 0.6244, 0.6244, 0.6244]], "relaxed_in": "r²SCAN", "starting_structure": "a calculated one from the Alexandria database"}, "ground_state": {"method": "r²SCAN", "program": "our DFT code", "energy_above_hull_meV_per_atom": 114, "magnetic_order": "ferromagnetic"}, "run_times": {"this_property": ["Our DFT code, r²SCAN single point with Bader charges (6 atoms, 10×10×10 k-mesh, spin-polarised): 26 s on 4 vCPUs (AMD EPYC)."]}}